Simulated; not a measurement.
{"formula": "InAlAs2", "space_group": "R3m", "property": "Raman spectrum", "method": {"name": "harmonic modes at Γ, from force constants by displacements in r²SCAN+rVV10, and Born charges and Raman tensors by perturbation theory in r²SCAN, with Placzek's formula for a powder's areas at 532 nm and 300 K, off resonance", "program": "The DFT code, with our own scripts for the modes, their symmetries and their areas", "known_error": "In our tests on 40 insulators, half of 110 measured Raman lines were met within 1.4%, and nine in ten within 7%; the line of largest area was the one that is measured strongest in 8 of 10 crystals (whose spectra we took from memory), and no efficiency was set against a measured one."}, "notes": ["Strongest means of largest area. Widths aren't calculated, and a narrow line may stand taller.", "Only a few kinds of bond are examined in naming a mode's motion, so it may also stretch others."], "caution": "Some of these results are doubtful; see the notes after them.", "values": {"lines_allowed_by_symmetry": 6, "strongest_line_cm-1": 57, "strongest_line_percent_of_area": 30, "strongest_line_efficiency_1e-9_per_cm_per_sr": 1400, "total_efficiency_1e-9_per_cm_per_sr": 4800, "lines": [{"frequency_cm-1": 57, "symmetry": "E", "area_percent_of_strongest": 100, "kinetic_energy_and_motion": "As 60%, In 24%, Al 17%"}, {"frequency_cm-1": 194, "symmetry": "A1", "area_percent_of_strongest": 61, "kinetic_energy_and_motion": "As 54%, In 39%"}, {"frequency_cm-1": 211, "symmetry": "A1", "area_percent_of_strongest": 61, "kinetic_energy_and_motion": "As 78%, In 22%; stretches In–As"}, {"frequency_cm-1": 228, "symmetry": "E", "area_percent_of_strongest": 67, "kinetic_energy_and_motion": "As 63%, In 37%; stretches In–As"}, {"frequency_cm-1": 328, "symmetry": "E", "area_percent_of_strongest": 38, "kinetic_energy_and_motion": "Al 74%, As 26%; stretches Al–As"}, {"frequency_cm-1": 357, "symmetry": "A1", "area_percent_of_strongest": 11, "kinetic_energy_and_motion": "Al 84%, As 16%; stretches Al–As"}], "optical_modes_by_where_symmetry_allows_them": {"Raman and infrared": "3A1 + 3E"}, "mean_electronic_permittivity": 9.81}, "structure": {"cell": {"a": 4.149, "c": 20.368}, "sites": [["In", "3a", 0, 0, 0], ["Al", "3a", 0, 0, 0.4989], ["As", "3a", 0, 0, 0.1293], ["As", "3a", 0, 0, 0.6186]], "relaxed_in": "r²SCAN+rVV10", "starting_structure": "a guess, made by putting other elements into another crystal's structure, and relaxing or resizing it with learned potentials"}, "ground_state": {"method": "r²SCAN+rVV10", "program": "dft", "energy_above_hull_meV_per_atom": 25, "magnetic_order": "none"}, "notes_on_the_results": {"notes": ["The line at 228 cm⁻¹ is 67% as strong as the strongest, so the calculation's error could make them change places.", "For the three strongest lines, the sites with at least 15% of the kinetic energy are: As1 (48%), In (24%) and Al (17%) in the E line at 57 cm⁻¹; As2 (63%) and In (37%) in the E line at 228 cm⁻¹; As1 (71%) and In (22%) in the A1 line at 211 cm⁻¹. An element's sites are numbered in the structure's order.", "With a least direct gap of only 1.10 eV in r²SCAN+rVV10, the Raman strengths are rough, and in our test a gap of 1.2 eV gave ZnO the wrong strongest line. They grow fast as a gap narrows, so any error in the gap shows in them, and a laser of 2.33 eV that is near the real gap, or above it, gives other strengths, by resonance.", "Polar modes are given at their transverse frequencies, with only the Raman area that is scattered within about 15 cm⁻¹ of those. Their longitudinal and oblique waves scatter at other frequencies, up to 378 cm⁻¹, and are left out of the lines, the total and the shares.", "A separate calculation of its harmonic spectrum, by frozen waves, found no imaginary mode at its own wavevectors.", "The remaining notes are on the crystal's structure and ground state.", "The crystal lies 25 meV per atom above another structure of this formula, one from Alexandria in space group I-42d.", "At its size, the gap in r²SCAN+rVV10 is typically 20 to 40% too narrow, by our tests, and can be under half the real one."]}, "run_times": {"this_property": ["r²SCAN+rVV10 finite-difference Γ-point phonons with their ground state (4 atoms, 256 k-points): 21 s on 16 vCPUs (AMD EPYC).", "r²SCAN DFPT permittivity and Born charges with their ground state (4 atoms, 256 k-points, 1,372-point k-mesh for the density and further k-points of its own for the field's response): 79 s on 4 vCPUs (AMD EPYC).", "r²SCAN DFPT Raman tensors and χ⁽²⁾ with their ground state (4 atoms, 6×6×6 k-mesh, 15×15×15 k-mesh for the density and further k-points of its own for the field's response): 4.4 min on 16 vCPUs (AMD EPYC).", "Together these used 81 vCPU-minutes."]}}